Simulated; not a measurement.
{"step": "Al(N(CH3)2)2(EtCp)* → Al(N(CH3)2)(EtCp)* + N(CH3)2*", "abbreviations": {"EtCp": "ethylcyclopentadienyl, C7H9"}, "face": "Ni₂Al₃(10-11)", "about": "Part of a network of reactions for the thermal atomic layer deposition of Ni2Al3 on itself. The slab was cut from the crystal at rev-vdW-DF2's lattice (a = 4.023, c = 4.895 Å), and is 8.5 Å thick, with its lowest 56% of atoms held and Al outermost. In rev-vdW-DF2 it had the lowest surface energy of 27 endings of 9 low-index faces that aren't polar, each in its smallest cell, at chemical potentials midway between those of the film's equilibria with its two neighbouring solids. In rev-vdW-DF2's tests of this slab with Cl, CO and an adatom, a finer k-mesh than the energies' moved an energy of adsorption by up to 0.01 eV (0.9%), a wider cell (where the site was the same) by 0.01 eV (0.9%), and more held layers by 0.04 eV (2.9%), where the percentages are of those energies' mean size.", "method": "Plane-wave PAW DFT in our DFT code. rev-vdW-DF2 made the structures and vibrations, from starts that learned potentials proposed, and r²SCAN+rVV10, optB88-vdW and RPBE are single points on those structures. optB88-vdW is close kin to rev-vdW-DF2, so their agreement shows little, and RPBE has no dispersion, so it binds large fragments too weakly. A star marks what is adsorbed. Each fragment is alone in its cell on a clean face, where a film that grows is crowded and rough. Energies are electronic, with no zero-point energy unless they say so. The slab is Al96Ni48, with its lowest 80 atoms held, in a cell of 1.93 nm² by 27.5 Å, with a dipole correction. Its k-mesh is 2×2 shifted for structures and 3×3 for energies, which are extrapolated from a Gaussian smearing of 0.2 eV. Each energy had a search for lower electronic states. rev-vdW-DF2's also tested for a magnet, and the other methods have spin only where it found one. Wavenumbers are with the slab held still, so by the reduced mass the stretch of a bond to one of its atoms is too low, by up to about half where that atom is much the lighter. Reactants and products are each at their lowest found, and apart, from runs that aren't among those timed here. Free molecules and solids were relaxed in rev-vdW-DF2 too, in cells and meshes of their own, and each method has one cutoff for them and the slab. Atoms count as bonded within 1.22 times the sum of their covalent radii plus 0.1 Å, and hollows of different stacking aren't told apart.", "search": "The learned potential PET-MAD began 18 scans and 40 guesses with the bonds half made, and refined the lowest, which it also tried at 24 other places. Another learned potential climbed from 32 copies of the lowest tops. A second search began from a low pose of Al(N(CH3)2)2(EtCp)* that DFT had relaxed, and DFT also tried pulling that apart. DFT tried 3 of the lowest paths, and a lower one may exist. Moves between sites and conformers are taken to be faster than the step. One calculator jumped between all these structures, which is the likely cause of any warning on its trajectory's energy.", "known_errors": ["Against 15 barriers of small molecules on Ru, Rh, Ir and NiAl, derived from measurements (three are those of functionals that match molecular beams, one of them RPBE), the mean absolute error was 0.41 eV (46% of the mean size) in rev-vdW-DF2, 0.50 (55%) in r²SCAN+rVV10, 0.35 (39%) in optB88-vdW and 0.16 (18%) in RPBE. On average rev-vdW-DF2 put the 7 from the gas 0.56 eV (77%) too low, the 5 splittings on the surface 0.29 eV (31%) too low and the 3 recombinations 0.28 eV (22%) too high. In rev-vdW-DF2, 29 differences between them of over 0.2 eV (0.87 on average) were 58% off, and 86% had the right sign. So rev-vdW-DF2 missed our pass mark (0.2 eV and 25%, with differences under 50% off and 85% right in sign). RPBE met it. Trends between faces are barely tested. No measured case had a halogen, a precursor or a large ligand, or was on Mo or a silicide.", "In all 26 whole reactions that were checked against tabulated enthalpies (of metal halides, carbonyls and RuO₄), all four methods put the way from the gaseous precursor to the film too far uphill, by a mean 1.6 to 1.9 eV a molecule (47% to 57% of the mean size). Their spread doesn't show this error, and how it's shared among the steps is unknown.", "A random 162 steps were searched again on PET-MAD alone, about three times as hard and from another seed. In rev-vdW-DF2 its top was over 0.1 eV lower (about 14% of a typical barrier) in 24, and that much higher in 11. Only 10 of the lower ones were converged saddles that lead to the products, and those were at most 0.5 eV lower.", "As a test of the program alone, VASP made r²SCAN+rVV10 single points on the same structures for 1099 steps of smaller fragments without spin. Its barriers differed from our DFT code's by a mean 0.004 eV (0.6% of their mean size), and by at most 0.03."], "outcome": "The top is a saddle that was converged on DFT's forces, with a negative curvature along its mode. DFT relaxations from its two sides gave the structures before and after it. Those could stop at 0.05 eV/Å, so either may be a shelf and no true minimum.", "top_above_the_reactants_eV": {"rev-vdW-DF2": 0.85, "r²SCAN+rVV10": 0.86, "optB88-vdW": 0.85, "RPBE": 0.8, "range": "0.06 eV, 7% of their mean size (0.01 eV without RPBE)"}, "top_above_the_free_molecule_eV": {"rev-vdW-DF2": -2.57, "r²SCAN+rVV10": -2.7, "optB88-vdW": -2.63, "RPBE": -0.42, "range": "2.28 eV, 110% of their mean size (0.13 eV without RPBE)", "signs": "agree"}, "reaction_energy_eV": {"rev-vdW-DF2": -0.22, "r²SCAN+rVV10": -0.22, "optB88-vdW": -0.21, "RPBE": -0.55, "range": "0.34 eV, 113% of their mean size (0.01 eV without RPBE)", "signs": "agree"}, "rates": {"about": "By transition-state theory, at kT/h over the highest in free energy of the top and the two sides, with no tunnelling, diffusion or count of equivalent paths. Where two fragments meet, a constant is per site, and is to be multiplied by both coverages. The adsorbate's atoms vibrate harmonically on a rigid slab, with imaginary modes and those under 50 cm⁻¹ raised to that, which understates the entropy of what is loosely bound.", "°C": [200, 300, 400], "forward": {"rev-vdW-DF2_zero_point_change_to_the_top_eV": -0.06, "rev-vdW-DF2_prefactor_over_the_top_at_300_°C_per_s": "2.7e+13", "log10_rate_constant_per_s": {"rev-vdW-DF2": [5.0, 6.5, 7.6], "r²SCAN+rVV10": [4.8, 6.4, 7.5], "optB88-vdW": [5.0, 6.5, 7.6], "RPBE": [5.5, 7.0, 8.0], "range": [0.7, 0.6, 0.5], "range_without_RPBE": [0.2, 0.1, 0.1]}}, "backward": {"rev-vdW-DF2_zero_point_change_to_the_top_eV": 0.0, "rev-vdW-DF2_prefactor_over_the_top_at_300_°C_per_s": "3.1e+12", "log10_rate_constant_per_s": {"rev-vdW-DF2": [1.1, 3.1, 4.5], "r²SCAN+rVV10": [0.9, 3.0, 4.4], "optB88-vdW": [1.2, 3.2, 4.6], "RPBE": [-1.9, 0.6, 2.4], "range": [3.1, 2.6, 2.2], "range_without_RPBE": [0.3, 0.2, 0.2]}}, "from_the_gas": {"about": "Of an ideal gas that is trapped at every collision, and then either leaves or takes this step, on 15 sites a nm².", "collisions_per_site_and_s_at_10_Pa": [5600.0, 5100.0, 4700.0], "log10_chance_per_collision": {"rev-vdW-DF2": [0.0, 0.0, 0.0], "r²SCAN+rVV10": [0.0, 0.0, 0.0], "optB88-vdW": [0.0, 0.0, 0.0], "RPBE": [-4.1, -4.8, -5.3], "range": [4.1, 4.8, 5.3], "range_without_RPBE": [0.0, 0.0, 0.0]}}}, "in_rev-vdW-DF2": {"apart": {"Al(N(CH3)2)2(EtCp)*": "Al to 3 Al; C to 1 Al (×3); N to 1 Al (×2)", "Al(N(CH3)2)(EtCp)*": "Al to 4 Al; C to 1 Al (×2); N to 1 Al", "N(CH3)2*": "N to 2 Al"}, "along_the_path": {"before": {"eV_against_the_top_on_the_structures_mesh": -0.56, "parting_Al1–N31_Å": 2.0, "bonded": "Al to 4 Al; C to 1 Al (×2); N to 1 Al (×2)"}, "top": {"eV_against_the_top_on_the_structures_mesh": 0.0, "parting_Al1–N31_Å": 2.97, "bonded": "Al to 4 Al; C to 1 Al (×2); N to 1 Al (×2)"}, "after": {"eV_against_the_top_on_the_structures_mesh": -0.5, "parting_Al1–N31_Å": 3.62, "bonded": "Al to 4 Al; C to 1 Al (×2); N to 1 Al; N to 2 Al"}}, "at_the_top": {"bonds_to_the_slab_Å": {"Al1–Al(s)": [2.64, 2.66, 2.83, 2.9], "C12–Al(s)": [2.04], "C14–Al(s)": [2.24], "N22–Al(s)": [2.08], "N31–Al(s)": [1.92]}, "own_bonds_Å": {"C2–C6": 1.53, "C6–C9": 1.5, "C9–C10": 1.37, "C10–C12": 1.49, "Al1–C14": 2.35, "C12–C14": 1.55, "Al1–C16": 1.97, "C9–C16": 1.49, "C14–C16": 1.56, "Al1–N22": 1.97, "C18–N22": 1.48, "N22–C23": 1.48, "C27–N31": 1.46, "N31–C32": 1.46}, "bader_charge_e": -2.58, "bader_charges_e": {"Al1": 1.15, "C2": 0.03, "C6": 0.05, "C9": -0.02, "C10": -0.16, "C12": -0.55, "C14": -0.68, "C16": -0.59, "C18": 0.29, "N22": -1.5, "C23": 0.29, "C27": 0.32, "N31": -1.38, "C32": 0.33}, "work_function_eV": {"clean": 3.88, "with_it": 3.35}, "largest_move_of_a_slab_atom_Å": 0.55, "wavenumbers_cm-1": "157i 44 74 81 90 103 113 124 131 160 167 181 186 198 214 226 242 248 262 268 272 277 283 297 309 361 368 383 418 461 480 526 551 600 628 723 743 793 810 852 873 891 892 924 954 975 993 1005 1017 1033 1050 1055 1068 1073 1095 1112 1115 1122 1131 1161 1189 1198 1207 1210 1241 1260 1340 1361 1377 1378 1396 1399 1402 1407 1415 1420 1431 1434 1442 1443 1447 1451 1453 1535 2838 2843 2846 2870 2883 2888 2891 2895 2911 2920 2923 2933 2934 2939 2951 2993 3000 3011 3014 3054 3071", "structure_Å": "Al1 0.00 0.00 1.99; C2 3.44 3.49 4.05; H3 3.89 3.77 3.08; H4 3.17 4.43 4.56; H5 4.22 2.99 4.65; C6 2.21 2.61 3.86; H7 1.72 2.42 4.83; H8 1.47 3.16 3.25; C9 2.47 1.29 3.20; C10 3.61 0.93 2.53; H11 4.52 1.53 2.51; C12 3.58 -0.49 2.06; H13 4.29 -1.11 2.65; C14 2.13 -0.94 2.33; H15 2.07 -1.94 2.77; C16 1.51 0.16 3.25; H17 1.26 -0.14 4.28; C18 -0.47 -2.76 2.87; H19 -0.15 -2.53 3.90; H20 -1.19 -3.61 2.91; H21 0.40 -3.09 2.28; N22 -1.12 -1.60 2.24; C23 -2.40 -1.37 2.95; H24 -2.97 -0.58 2.47; H25 -2.22 -1.10 4.01; H26 -3.00 -2.29 2.94; C27 -1.33 2.82 2.79; H28 -0.40 2.97 2.22; H29 -1.78 3.81 2.98; H30 -1.05 2.39 3.78; N31 -2.24 1.94 2.06; C32 -3.47 1.80 2.84; H33 -3.27 1.39 3.85; H34 -3.97 2.78 2.97; H35 -4.19 1.14 2.34; Al(s) -1.35 -1.71 0.17; Al(s) 0.71 1.41 -0.15; Al(s) -2.02 1.22 0.30; Al(s) 1.51 -1.22 0.20; Al(s) 4.24 -0.68 0.14"}}, "notes": ["Whatever has over nine atoms other than H is in a wider cell than the rest. Each energy is taken against its own cell's clean slab.", "No barrier was sought between the gas and its adsorbed state."], "doubts": ["Some of these results are doubtful; see the notes after them."], "notes_on_the_results": {"doubts": ["Al(N(CH3)2)2(EtCp)* has a ring that lies on the slab, and holds its Al by only one carbon, so it's well on the way to splitting."]}, "run_times": ["a search for a fragment's poses with the learned potential PET-MAD (179 atoms): 3,391 s on 16 vCPUs (Intel Xeon).", "a search for a step's saddles with the learned potential PET-MAD, 2 runs (179 atoms): 1,346 to 2,107 s each on 16 vCPUs (AMD EPYC, Intel Xeon).", "rev-vdW-DF2 search for a saddle and its ends in our DFT code, with the learned potential PET-MAD choosing the steps, 3 runs (179 atoms): 2,245 to 9,837 s each on 16 vCPUs (Intel Xeon).", "rev-vdW-DF2 relaxation of a slab in our DFT code (144 atoms): 128 s on 16 vCPUs (Intel Xeon).", "rev-vdW-DF2 single point on a slab in our DFT code, with a search for lower electronic states, 2 runs (144 atoms): 99 to 707 s each on 16 vCPUs (AMD EPYC, Intel Xeon).", "r²SCAN+rVV10 single point on a slab in our DFT code, with a search for lower electronic states, 2 runs (144 to 179 atoms): 380 to 531 s each on 16 vCPUs (Intel Xeon).", "optB88-vdW single point on a slab in our DFT code, with a search for lower electronic states, 2 runs (144 to 179 atoms): 102 to 125 s each on 16 vCPUs (AMD EPYC).", "RPBE single point on a slab in our DFT code, with a search for lower electronic states, 2 runs (144 to 179 atoms): 76 to 152 s each on 16 vCPUs (AMD EPYC, Intel Xeon).", "searches for saddles and their ends with a learned potential, and not DFT (179 atoms): 25 s on one shared H100.", "a run of our DFT code that needed more memory (179 atoms): 586 s on 16 vCPUs (Intel Xeon).", "rev-vdW-DF2 single point on a slab in our DFT code, with a search for lower electronic states (179 atoms): 306 s on 32 vCPUs (AMD EPYC).", "rev-vdW-DF2 force constants of an adsorbate by finite differences in our DFT code, 6 runs (179 atoms): 1,031 to 5,918 s each on 16 vCPUs (AMD EPYC, Intel Xeon)."]}